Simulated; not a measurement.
{"formula": "Ca2Ni3AgAs4", "space_group": "P-4m2", "property": "plasma frequency and Fermi velocity", "method": {"name": "r²SCAN", "program": "The DFT code and BoltzTraP2 26.3.1", "known_error": "In our tests on 28 metals, its plasma frequencies missed the measured ones by 13% in the median and were mostly too high, most of all in the magnets Fe and FeSn, at 1.7 and 2.6 times the measured."}, "notes": ["BoltzTraP2 interpolated the bands from 765 irreducible k-points. The sums over the Fermi surface are at 300 K, without spin–orbit coupling. The plasma frequency is Drude's, unscreened. All electrons are taken to have one mean free path λ, which isn't calculated. Correlations that make electrons heavier are left out."], "values": {"plasma_frequency_eV": 3.77, "rms_fermi_velocity_1e5_m_per_s": 5.36, "resistivity_times_mean_free_path_1e-16_ohm_m2": 19.3, "lowest_plasma_frequency_eV": 2.81, "highest_plasma_frequency_eV": 4.17, "resistivity_times_mean_free_path_along_best_axis_1e-16_ohm_m2": 15.6, "resistivity_times_mean_free_path_along_worst_axis_1e-16_ohm_m2": 36.8}, "structure": {"cell": {"a": 4.198, "c": 9.812}, "sites": [["Ca", "2g", 0, 0.5, 0.2579], ["Ni", "1a", 0, 0, 0], ["Ni", "2g", 0, 0.5, 0.6133], ["Ag", "1b", 0.5, 0.5, 0], ["As", "1c", 0.5, 0.5, 0.5], ["As", "1d", 0, 0, 0.5], ["As", "2g", 0, 0.5, 0.8499]], "relaxed_in": "r²SCAN", "starting_structure": "a calculated one from the Alexandria database"}, "ground_state": {"method": "r²SCAN", "program": "dft", "energy_above_hull_meV_per_atom": 55, "magnetic_order": "none"}, "notes_on_the_results": {"notes": ["The plasma frequency is 4.17 eV in the ab plane and 2.81 along c, with a root mean square of 3.77. On their own k-mesh, these sums have 0.33 states per eV and atom at the Fermi level.", "The resistivity times λ is 15.6 × 10⁻¹⁶ Ω m² in the ab plane and 36.8 along c, with a harmonic mean of 19.3."]}, "run_times": {"this_property": ["r²SCAN single point with band energies (10 atoms, 256 k-points, bands at 56 k-points): 30 s on 4 vCPUs (AMD EPYC).", "r²SCAN single point with band energies, 6 runs (10 atoms, 256 k-points): from 14 s (bands at 126 k-points) to 31 s (bands at 765 k-points) on 16 vCPUs (AMD EPYC), summing to 2.6 min.", "BoltzTraP2, band interpolation and Boltzmann transport, 4 runs (10 atoms, 5 bands): from 4 s (56 irreducible k-points) to 8 s (765 irreducible k-points) on 4 vCPUs (Intel Xeon), summing to 20 s.", "Together these used 45 vCPU-minutes."]}}